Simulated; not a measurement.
{"property": "the formation energy and dipole of a step, from a vicinal face", "crystal": "fcc Pt", "terrace": "(111)", "step": "the A step (close-packed, with a square microfacet)", "vicinal_face": "(112)", "PBEsol_sizes_ang": {"terraces' width": 6.4, "step's period": 2.77, "step's height": 2.26}, "series": ["The A step (close-packed, with a square microfacet) on Pt(111), by the terraces' width", "The A step (close-packed, with a square microfacet) between (111) terraces, on the (112) faces of fcc crystals, by the crystal"], "method": "Plane-wave PAW DFT in VASP 6.6.1, in r²SCAN+rVV10, PBEsol, RPBE and LDA, with the dataset Pt (made for PBE), a cutoff of 400 eV and 0.3 eV of first-order Methfessel–Paxton smearing, from which the energies are extrapolated to none. In rVV10, b is 11.95. PBEsol relaxed the atoms, keeping their symmetry, until no force passed 0.008 eV/Å, with rough real-space projectors and 42 k-points in the whole zone. Each method's energy is a single point on that structure, stretched to the method's own bulk lattice, on 208 k-points in PBEsol and as dense a mesh in the others. Each slab's energy includes a small correction for the truncation of its Ewald sum. The runs have no spin. There is no spin–orbit, zero-point or thermal term. No reconstruction was tried, though some real faces and edges have one.", "definitions": "A vicinal face is a regular staircase of terraces and steps, each one layer high. The step's energy is the face's energy less that of its terraces, for each period or length of step, so it includes the steps' interaction at this spacing. The terraces' part is read from a straight line through the energies of relaxed flat slabs of 4 to 11 layers, whose single points have 1600 k-points, at as many Pt atoms for the area projected on the terrace. That fit, and the mean that gives the terrace's work function, weight the thicker slabs more. The dipole is the fall in the work function from the flat terrace's, times the face's area for each period of step and the vacuum's permittivity, and is positive with its positive end outward. Each slab was cut from the bulk crystal with a centre of inversion, so that its two faces are alike, and no atom is held. Lengths are in Å, and atoms are listed from the outermost in. Neighbours are those within 3.32 Å as cut. An atom's move and the mean change in its distances to them are from the slab as cut. Its d centre is the mean energy of its filled d states, relative to the Fermi level.", "known_errors": "This method missed our check against 13 measured step energies, some of which are free energies at high temperature. r²SCAN+rVV10's median error was 17% (PBEsol 11%, LDA 14%, RPBE 41%), within our mark of 20%, but only 61% of clearly different pairs came in the right order, where we asked for 80%. Its eight values on Cu, Ag, Pt and Pb were all within 20%, and two on TiN(100) within 31%. On Nb(110) it was five times the measured value, whose surface probably held oxygen. Its dipoles were 28% under the measured one on Cu(111), and 76% under on Pt(111). In PBEsol tests, steps' energies on Cu(111), Cu(100), Ru(0001), Mo(110) and Ir(111) stayed within ±1.5% in slabs 16 to 24 Å thick. Al's were up to 17% higher at 18 Å than at 24 Å with a denser k-mesh and wider smearing, and their dipoles were up to 3.5 times as large, or of the other sign. From 24 to 36 Å, four of Al's then stayed within ±3%, though their dipoles still moved by 10 to 28%. One on Ir(110) varied by ±9% from 18 to 30 Å, one on Pb(100) by ±10% from 18 to 24 Å, and one on Pb(111) by ±13% from 18 to 36 Å. On wide terraces of Cu and Ag, a k-mesh 1.7 times as dense each way moved them by 1 to 3%. Relaxing in each method moved those on Cu, Ru, Mo and TiN(100) by at most 0.5%. None of 13 steps found a lower structure when shaken in a cell twice as long.", "step_energy_meV_per_period": {"r²SCAN+rVV10": 386, "PBEsol": 402, "RPBE": 287, "LDA": 426}, "step_energy_meV_per_ang": {"r²SCAN+rVV10": 138.9, "PBEsol": 145.1, "RPBE": 101.8, "LDA": 154.5}, "agreement": "The methods agree on its sign, and their range is 37% of their mean.", "changes_in_PBEsol's_energy_per_period_in_numerical_checks": {"a slab about 13 Å thick in place of 18": "-2 meV (0%)", "a k-mesh about 1.25 times as coarse each way": "+0 meV (0%)", "the two flat slabs of the nearest thicknesses in place of the line through all": "-5 meV (1%)"}, "trial_with_spin": "In r²SCAN+rVV10, on the relaxation's k-mesh and begun with 1 μB on each transition-metal atom, the thinner slab kept no moment over 0.05 μB.", "vicinal_face's_surface_energy_J_per_m2": {"r²SCAN+rVV10": 2.235, "PBEsol": 2.075, "RPBE": 1.437, "LDA": 2.245}, "vicinal_face's_work_function_eV": {"r²SCAN+rVV10": 5.68, "PBEsol": 5.68, "RPBE": 5.42, "LDA": 5.93}, "step_dipole_debye_per_period": {"r²SCAN+rVV10": 0.072, "PBEsol": 0.072, "RPBE": 0.065, "LDA": 0.07}, "change_in_PBEsol's_dipole_on_the_thinner_slab": "+0.012 debye (16%)", "in_PBEsol": {"missing_neighbours_per_period_beyond_the_terraces'": 2.0, "estimate_from_the_terrace's_energy_and_square_roots_of_neighbour_counts_meV_per_period": 569, "fall_in_the_step's_energy_by_relaxation_meV_per_period": 203, "slab": {"face": "(112)", "atoms": {"Pt": 21}, "thickness_in_the_terrace's_layers": 7.9, "cell_ang": [[2.769, 0.0, 0.0], [0.0, 6.784, 0.0], [0.0, 0.0, 28.0]], "upper_face's_atoms_that_lack_neighbours": ["Pt at 0.00 2.08 21.78; 7 neighbours; moved by +0.00 -0.18 -0.21; bonds -2.4%; d centre -2.65 eV", "Pt at 1.38 -0.13 21.21; 9 neighbours; moved by +0.00 -0.13 +0.02; bonds -0.8%; d centre -2.88 eV", "Pt at 0.00 4.47 20.55; 10 neighbours; moved by +0.00 -0.05 +0.16; bonds +0.5%; d centre -2.92 eV"]}}, "terrace's_surface_energy_J_per_m2": {"r²SCAN+rVV10": 2.025, "PBEsol": 1.837, "RPBE": 1.275, "LDA": 1.993}, "terrace's_work_function_eV": {"r²SCAN+rVV10": 5.83, "PBEsol": 5.82, "RPBE": 5.54, "LDA": 6.07}, "bulk_lattices_ang": {"r²SCAN+rVV10": {"a": 3.935}, "PBEsol": {"a": 3.917}, "RPBE": {"a": 3.991}, "LDA": {"a": 3.902}}, "run_times": ["r²SCAN+rVV10 fit of a bulk lattice, in VASP (1 atoms): 153 s on 16 vCPUs (AMD EPYC).", "PBEsol fit of a bulk lattice, in VASP (1 atoms): 38 s on 16 vCPUs (AMD EPYC).", "RPBE fit of a bulk lattice, in VASP (1 atoms): 43 s on 16 vCPUs (AMD EPYC).", "LDA fit of a bulk lattice, in VASP (1 atoms): 37 s on 16 vCPUs (AMD EPYC).", "PBEsol relaxation of a slab, in VASP, 10 runs (4 to 21 atoms): 54 to 418 s each on 16 vCPUs (AMD EPYC, Intel Xeon).", "r²SCAN+rVV10 single point of a slab, in VASP, 10 runs (4 to 21 atoms): 139 to 1,459 s each on 16 vCPUs (AMD EPYC, Intel Xeon).", "PBEsol single point of a slab, in VASP, 17 runs (4 to 21 atoms): 28 to 573 s each on 16 vCPUs (AMD EPYC, Intel Xeon).", "RPBE single point of a slab, in VASP, 11 runs (4 to 21 atoms): 38 to 559 s each on 16 vCPUs (AMD EPYC, Intel Xeon).", "LDA single point of a slab, in VASP, 16 runs (4 to 21 atoms): 36 to 563 s each on 16 vCPUs (AMD EPYC, Intel Xeon)."]}